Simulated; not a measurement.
{"formula": "Cs2MnZrSe4", "space_group": "Fddd", "property": "Bader charges", "method": {"name": "r²SCAN+rVV10, with Bader's analysis of the density", "program": "our DFT code", "known_error": "In our tests on over 100 crystals, our DFT code's and VASP's mean charges of an element differed by 0.01 e in the median, and by about 0.3 e at most, in perchlorates, where our DFT code's match a calculation with all the electrons."}, "notes": ["A Bader charge is not an oxidation state: in a salt it's usually smaller, and in an alloy it also counts how the atoms share the space.", "Our own script averages the atoms' charges, and gives any maximum of the density on a bond between two like atoms of a non-metal or metalloid to those atoms.", "The remaining notes are on the crystal's structure and ground state.", "Without a U, the gap in r²SCAN+rVV10 of a compound with moments on an open d shell can be several times too narrow.", "r²SCAN+rVV10 can choose the wrong magnetic order, or give one to a crystal that really has none."], "values": {"mean_charges_e": {"Cs": 0.81, "Mn": 1.05, "Zr": 1.87, "Se": -1.14}, "mean_basin_volumes_Å3": {"Cs": 40.9, "Mn": 15.2, "Zr": 15.7, "Se": 43.5}}, "structure": {"origin_choice": 2, "cell": {"a": 6.279, "b": 14.298, "c": 25.559}, "sites": [["Cs", "16g", 0.125, 0.125, 0.447], ["Mn", "8a", 0.125, 0.125, 0.125], ["Zr", "8b", 0.125, 0.125, 0.625], ["Se", "32h", 0.1264, 0.2756, 0.3206]], "relaxed_in": "r²SCAN+rVV10", "starting_structure": "a calculated one from the Alexandria database"}, "ground_state": {"method": "r²SCAN+rVV10", "program": "our DFT code", "energy_above_hull_meV_per_atom": 62, "magnetic_order": "antiferromagnetic"}, "run_times": {"this_property": ["Our DFT code, r²SCAN+rVV10 single point with Bader charges (32 atoms, 40 k-points, spin-polarised): 63 s on 16 vCPUs (AMD EPYC)."]}}